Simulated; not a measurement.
{"series": "Capture at the levels of Ni_Ti in tetragonal SrTiO₃", "what_changes": "the charge", "about": "These values are gathered from the members' own records, and the series may have further members that aren't given here. A pair of members is compared in the methods that have both. The methods disagree on it if two put it in opposite orders, each by more than any stated margin, and it's otherwise too close to tell if one is within that margin. Signs are counted likewise. A percentage is null where the mean size is within the margin. Agreement between methods doesn't show that they're right.", "quantities": [{"quantity": "the level above the valence band, in eV", "methods_and_checks": ["DFT, in supercells of 120 to 224 sites, with the screened hybrid HSE06, r²SCAN with 1/ε∞ of exact exchange (DD-r²SCAN), the middle-range hybrid HISS and plain r²SCAN. Each has its own band edges and its own curves, along the line between the two charges' minima. A small v is a vacancy. HSE06's levels passed their lab check, missing 55 measured ones, mostly in Si, Ge and GaN, by 0.13 eV on average (10% of the gap), while HISS's and r²SCAN's failed it. HSE06's differences within a host missed by 0.14 eV, nearly their own mean size, its only three in oxides were about 0.4 eV too shallow, and no gate oxide or silicon nitride was checked."], "members": [{"member": "(0/-1)", "note": "-1 is never the stable charge. Its own record has further notes.", "HSE06": 0.89, "DD-r²SCAN": 1.05, "HISS": 1.02, "r²SCAN": 0.82}, {"member": "(-1/-2)", "note": "-1 is never the stable charge. Its own record has further notes.", "HSE06": 0.88, "DD-r²SCAN": 0.99, "HISS": 1.06, "r²SCAN": 0.74}], "agreement": {"margin": 0.03, "all methods": {"on_each_member's_sign": {"disagree": 0}, "on_each_pair's_order": {"agree": 0}}, "DD-r²SCAN against HSE06": {"on_each_member's_sign": {"disagree": 0}, "on_each_pair's_order": {"agree": 0, "disagree": 0}, "mean_difference": 0.135, "mean_absolute_difference_as_percent_of_the_mean_size": 15.3, "mean_absolute_difference_in_changes_between_members_as_percent_of_their_mean_size": null}, "HISS against HSE06": {"on_each_member's_sign": {"disagree": 0}, "on_each_pair's_order": {"agree": 0, "disagree": 0}, "mean_difference": 0.155, "mean_absolute_difference_as_percent_of_the_mean_size": 17.5, "mean_absolute_difference_in_changes_between_members_as_percent_of_their_mean_size": null}, "r²SCAN against HSE06": {"on_each_member's_sign": {"disagree": 0}, "on_each_pair's_order": {"agree": 0, "disagree": 0}, "mean_difference": -0.105, "mean_absolute_difference_as_percent_of_the_mean_size": 11.9, "mean_absolute_difference_in_changes_between_members_as_percent_of_their_mean_size": null}}}, {"quantity": "the mean of the two charges' relaxation energies, in eV", "methods_and_checks": ["DFT, in supercells of 120 to 224 sites, with the screened hybrid HSE06, r²SCAN with 1/ε∞ of exact exchange (DD-r²SCAN), the middle-range hybrid HISS and plain r²SCAN. Each has its own band edges and its own curves, along the line between the two charges' minima. A small v is a vacancy. These missed their lab check: 20 in HSE06, mostly in GaN, were too large by 0.17 eV on average (53% of their mean), as an offset and not a factor, though changes within a host were good to 28%."], "members": [{"member": "(0/-1)", "note": "-1 is never the stable charge. Its own record has further notes.", "HSE06": 1.2, "DD-r²SCAN": 1.21, "HISS": 1.34, "r²SCAN": 0.97}, {"member": "(-1/-2)", "note": "-1 is never the stable charge. Its own record has further notes.", "HSE06": 1.19, "DD-r²SCAN": 1.15, "HISS": 1.35, "r²SCAN": 0.94}], "agreement": {"margin": 0.03, "all methods": {"on_each_member's_sign": {"disagree": 0}, "on_each_pair's_order": {"agree": 0, "disagree": 0}}, "DD-r²SCAN against HSE06": {"on_each_member's_sign": {"disagree": 0}, "on_each_pair's_order": {"agree": 0, "disagree": 0}, "mean_difference": -0.015, "mean_absolute_difference_as_percent_of_the_mean_size": 2.1, "mean_absolute_difference_in_changes_between_members_as_percent_of_their_mean_size": null}, "HISS against HSE06": {"on_each_member's_sign": {"disagree": 0}, "on_each_pair's_order": {"agree": 0, "disagree": 0}, "mean_difference": 0.15, "mean_absolute_difference_as_percent_of_the_mean_size": 12.6, "mean_absolute_difference_in_changes_between_members_as_percent_of_their_mean_size": null}, "r²SCAN against HSE06": {"on_each_member's_sign": {"disagree": 0}, "on_each_pair's_order": {"agree": 0, "disagree": 0}, "mean_difference": -0.24, "mean_absolute_difference_as_percent_of_the_mean_size": 20.1, "mean_absolute_difference_in_changes_between_members_as_percent_of_their_mean_size": null}}}, {"quantity": "the classical barrier to capturing an electron, in eV, where the level is in the gap and the curves give one under 2.5", "methods_and_checks": ["DFT, in supercells of 120 to 224 sites, with the screened hybrid HSE06, r²SCAN with 1/ε∞ of exact exchange (DD-r²SCAN), the middle-range hybrid HISS and plain r²SCAN. Each has its own band edges and its own curves, along the line between the two charges' minima. A small v is a vacancy. These missed their lab check: half of 16 in HSE06 were 0.12 to 2.3 eV where the measured activation energy is under 0.09, so a high one doesn't show that the real capture is slow."], "members": [{"member": "(0/-1)", "note": "-1 is never the stable charge. Its own record has further notes. HSE06's, DD-r²SCAN's, HISS's and r²SCAN's rest on an extended curve.", "r²SCAN": 0.05}, {"member": "(-1/-2)", "note": "-1 is never the stable charge. Its own record has further notes.", "r²SCAN": 0.08}]}, {"quantity": "the classical barrier to capturing a hole, in eV, where the level is in the gap and the curves give one under 2.5", "methods_and_checks": ["DFT, in supercells of 120 to 224 sites, with the screened hybrid HSE06, r²SCAN with 1/ε∞ of exact exchange (DD-r²SCAN), the middle-range hybrid HISS and plain r²SCAN. Each has its own band edges and its own curves, along the line between the two charges' minima. A small v is a vacancy. These missed their lab check: half of 16 in HSE06 were 0.12 to 2.3 eV where the measured activation energy is under 0.09, so a high one doesn't show that the real capture is slow."], "members": [{"member": "(0/-1)", "note": "-1 is never the stable charge. Its own record has further notes.", "HSE06": 0.02, "DD-r²SCAN": 0.0, "HISS": 0.01, "r²SCAN": 0.0}, {"member": "(-1/-2)", "note": "-1 is never the stable charge. Its own record has further notes. DD-r²SCAN's rests on an extended curve.", "HSE06": 0.01, "DD-r²SCAN": 0.0, "HISS": 0.01, "r²SCAN": 0.01}], "agreement": {"margin": 0.03, "all methods": {"on_each_member's_sign": {"agree": 0, "disagree": 0}, "on_each_pair's_order": {"agree": 0, "disagree": 0}}, "DD-r²SCAN against HSE06": {"on_each_member's_sign": {"agree": 0, "disagree": 0}, "on_each_pair's_order": {"agree": 0, "disagree": 0}, "mean_difference": -0.015, "mean_absolute_difference_as_percent_of_the_mean_size": null, "mean_absolute_difference_in_changes_between_members_as_percent_of_their_mean_size": null}, "HISS against HSE06": {"on_each_member's_sign": {"agree": 0, "disagree": 0}, "on_each_pair's_order": {"agree": 0, "disagree": 0}, "mean_difference": -0.005, "mean_absolute_difference_as_percent_of_the_mean_size": null, "mean_absolute_difference_in_changes_between_members_as_percent_of_their_mean_size": null}, "r²SCAN against HSE06": {"on_each_member's_sign": {"agree": 0, "disagree": 0}, "on_each_pair's_order": {"agree": 0, "disagree": 0}, "mean_difference": -0.01, "mean_absolute_difference_as_percent_of_the_mean_size": null, "mean_absolute_difference_in_changes_between_members_as_percent_of_their_mean_size": null}}}]}